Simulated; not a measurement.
{"formula": "Ti2AuAl3", "space_group": "P6_3/mmc", "property": "electric field gradients and quadrupole couplings", "method": {"name": "r²SCAN", "program": "dft", "known_error": "These runs use the DFT code's usual PAW data, as the ground state did."}, "notes": ["The gradients are for atoms at rest. Vzz is the tensor's principal value of largest size. A coupling is the size of eQVzz/h, for the isotope's tabulated quadrupole moment Q (Stone, IAEA, INDC(NDS)-0833, 2021).", "Spin–orbit coupling is left out, which can move the gradients at and beside Au. In our tests it moved some heavy elements' by next to nothing, and Bi's in Bi₂Se₃ by over half.", "The gradients are those of the magnetic state, whose order, uneven filling of the orbitals or slight distortion can give a site a gradient or an asymmetry that the structure's symmetry forbids. Where it makes a site's atoms differ, the largest is given. An NQR line leaves out the hyperfine field of that order, which would split it.", "The remaining notes are on the crystal's structure and ground state.", "r²SCAN can give a metal moments that are too large, or that the real one lacks, and can choose the wrong order."], "caution": "Some of these results are doubtful; see the notes after them.", "values": {"sites": {"Ti": {"Vzz_1e21_V_per_m2": -2.01, "asymmetry": 0.0, "isotope": "49Ti", "quadrupole_coupling_size_MHz": 12.0, "highest_NQR_line_MHz": 2.57}, "Au": {"Vzz_1e21_V_per_m2": 3.76, "asymmetry": 0.0, "Vzz_axis": "along c", "isotope": "197Au", "quadrupole_coupling_size_MHz": 49.7, "highest_NQR_line_MHz": 24.8}, "Al": {"Vzz_1e21_V_per_m2": 0.39, "asymmetry": 0.0, "isotope": "27Al", "quadrupole_coupling_size_MHz": 1.38, "highest_NQR_line_MHz": 0.414}}}, "structure": {"cell": {"a": 5.217, "c": 8.168}, "sites": [["Ti", "4f", "1/3", "2/3", 0.073], ["Au", "2a", 0, 0, 0], ["Al", "6h", 0.8276, 0.6552, 0.25]], "relaxed_in": "r²SCAN", "starting_structure": "a calculated one from the Alexandria database"}, "ground_state": {"method": "r²SCAN", "program": "dft", "energy_above_hull_meV_per_atom": 0, "magnetic_order": "ferromagnetic", "kind_of_order_is_decided_in_this_method": false}, "notes_on_the_results": {"notes": ["By Löwdin's projections in the DFT code, Au's d orbitals hold 9.52 electrons, and dxy + dx²−y² − (dxz + dyz)/2 − dz² is +0.05, with z along the axis of Vzz. These counts move charge from anions to cations, so they compare only between sites with like neighbours, and to about 0.03 electron. A positive imbalance makes Vzz more positive, but uneven p orbitals, which aren't counted, often outweigh it.", "The gradient at Au is less sure than the known error says. Those of linear gold(I) were 11 to 38% too small, and those of square-planar gold(III) up to 1.9 mm/s off, most of all where the measured one is near zero.", "At Ti and Al, a coarser mesh of k-points may change the gradient by up to a quarter, or by 0.04 × 10²¹ V/m² where it is small.", "The remaining notes are on the crystal's structure and ground state.", "The magnetic order is undecided, since the lowest states are too close to rank with confidence."]}, "run_times": {"this_property": ["r²SCAN single point with electric field gradients (12 atoms, 1,152 k-points, spin-polarised): 67 s on 4 vCPUs (Intel Xeon).", "r²SCAN single point with electric field gradients on a coarser k-mesh as a check (12 atoms, 600 k-points, spin-polarised): 75 s on 4 vCPUs (Intel Xeon).", "r²SCAN single point (12 atoms, 864 k-points, spin-polarised): 42 s on 16 vCPUs (Intel Xeon).", "Together these used 21 vCPU-minutes."]}}